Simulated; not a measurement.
{"formula": "YPa4S5", "space_group": "I4/m", "property": "band gap", "method": {"name": "HSE06, without phonons or spin–orbit coupling", "program": "dft", "known_error": "In our tests HSE06 left no gap in two magnets that are measured to have one of about 1 eV or more."}, "notes": ["The calculation keeps the crystal's symmetry, so it could miss a gap that needs orbitals or charges to order, or atoms to pair.", "The remaining notes are on the crystal's structure and ground state.", "Few compounds of Pa have been made, so a missing competing phase is likelier than usual.", "DFT can miss strong correlation in the 5f bands of protactinium, so the real states at the Fermi level may be quite different."], "caution": "Some of these results are doubtful; see the notes after them.", "values": {"band_gap_eV": 0.0, "sizes_of_the_largest_moments_within_atomic_spheres_μB": {"Pa": 0.83}}, "structure": {"cell": {"a": 8.714, "c": 5.508}, "sites": [["Y", "2a", 0, 0, 0], ["Pa", "8h", 0.198, 0.3999, 0], ["S", "2b", 0, 0, 0.5], ["S", "8h", 0.1007, 0.7028, 0]], "relaxed_in": "r²SCAN", "starting_structure": "a calculated one from the Alexandria database"}, "ground_state": {"method": "r²SCAN", "program": "dft", "energy_above_hull_meV_per_atom": 6, "band_gap_eV": 0.0, "band_gap_with_spin_orbit_eV": 0.0, "magnetic_order": "ferromagnetic", "kind_of_order_is_decided_in_this_method": false}, "notes_on_the_results": {"notes": ["Neither spin has a gap at the Fermi level in HSE06.", "HSE06's state is the lower of two that were found with the d or f orbitals filled differently, by 10 meV per atom.", "HSE06's run for the gap ends with other moments than the ground state's: the net moment per formula unit goes from 0.80 to 4.21 μB and the moment on one Pa goes from 0.13 to 0.83 μB.", "The remaining notes are on the crystal's structure and ground state.", "The magnetic order is undecided, since the lowest states are too close to rank with confidence. DFT often gives a metal weak moments that the real one lacks, so this one's may not be real."]}, "run_times": {"this_property": ["HSE06 single point with band energies, 2 runs (10 atoms, 81 k-points, bands at 11 k-points, spin-polarised): 11 to 17 min each on 16 vCPUs (Intel Xeon).", "PBEsol+U single point, with its SCF unconverged (10 atoms, 3×3×3 k-mesh, spin-polarised): 57 s on 4 vCPUs (Intel Xeon).", "PBEsol+U single point, 3 runs (10 atoms, 3×3×3 k-mesh, spin-polarised): 18 to 63 s each on 4 vCPUs (Intel Xeon), summing to 1.7 min.", "PBEsol+U search for the lowest filling of the orbitals (10 atoms, 3×3×3 k-mesh, spin-polarised, light settings): 31 s on 4 vCPUs (Intel Xeon).", "Together these used 7.7 vCPU-hours."]}}